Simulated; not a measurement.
{"formula": "NaSrBi", "space_group": "P-62m", "property": "effective masses", "method": {"name": "r²SCAN+rVV10 without spin–orbit coupling or phonons, as the bare bands' conductivity masses, averaged over each edge's carriers at 300 K", "program": "The DFT code and BoltzTraP2 26.3.1", "known_error": "In our tests on two lead chalcogenides, of whose gaps spin–orbit coupling takes much, masses without it were about four times the measured ones or more."}, "notes": ["A carrier's mass is the harmonic mean over directions.", "The distance to the next band is the least at one k-point, among the states within 0.1 eV of the edge.", "The remaining notes are on the crystal's structure and ground state.", "The ground state's two gaps alone don't show whether spin–orbit coupling has inverted the bands.", "Without spin–orbit coupling, the gap in r²SCAN+rVV10 of a compound of Pb, Bi or Po can be far wider than the real one, as it is in PbTe and Bi₂Te₃.", "With spin–orbit coupling a gap in r²SCAN+rVV10 is usually too narrow, unless the bands are inverted, so it needn't be nearer the real one than the gap without."], "caution": "Some of these results are doubtful; see the notes after them.", "values": {"electron_mass_mₑ": 0.097, "electron_masses_by_direction_mₑ": {"in the ab plane": 0.1, "along c": 0.085}, "electron_density_of_states_mass_mₑ": 0.09, "effective_density_of_conduction_states_at_300_K_per_cm3": 6.8e+17, "conduction_bottom_at": "Γ", "distance_to_the_next_conduction_band_eV": 0.54, "hole_mass_mₑ": 0.42, "hole_masses_by_direction_mₑ": {"in the ab plane": 1.4, "along c": 0.18}, "hole_density_of_states_mass_mₑ": 0.62, "effective_density_of_valence_states_at_300_K_per_cm3": 1.2e+19, "valence_top_at": "Γ", "distance_to_the_next_valence_band_eV": 0.08}, "structure": {"cell": {"a": 8.338, "c": 4.93}, "sites": [["Na", "3f", 0.2409, 0, 0], ["Sr", "3g", 0.5816, 0, 0.5], ["Bi", "1b", 0, 0, 0.5], ["Bi", "2c", "1/3", "2/3", 0]], "relaxed_in": "r²SCAN+rVV10", "starting_structure": "a calculated one, made by putting other elements into a structure from the Materials Project or the Crystallography Open Database and relaxing it with the learned potential PET-OMat"}, "ground_state": {"method": "r²SCAN+rVV10", "program": "dft", "energy_above_hull_meV_per_atom": 0, "magnetic_order": "none"}, "notes_on_the_results": {"notes": ["Spin–orbit coupling, which is left out, takes much of HSE06's gap, so the real masses may be far from these, and even several times lighter.", "Spin–orbit coupling may invert these bands, which would make these masses false."]}, "run_times": {"this_property": ["r²SCAN+rVV10 single point with band energies (9 atoms, 112 k-points, bands at 25 k-points): 11 s on 4 vCPUs (AMD EPYC).", "r²SCAN+rVV10 single point with band energies, 5 runs (9 atoms, 112 k-points): from 8 s (bands at 47 k-points) to 18 s (bands at 320 k-points) on 16 vCPUs (AMD EPYC), summing to 61 s.", "BoltzTraP2, band interpolation and Boltzmann transport (9 atoms, 5 bands, 189 irreducible k-points): 11 s on 4 vCPUs (AMD EPYC).", "Together these used 18 vCPU-minutes."]}}